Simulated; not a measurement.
{"formula": "BaAgAu4Sn2", "space_group": "R-3m", "property": "optical response and colour of a metal", "method": {"name": "r²SCAN", "program": "dft", "known_error": "In our tests on 21 metals, its reflectance near 633 nm missed the measured one by 4 percentage points in the median, but by 19 to 28 in copper, TiN and AuAl₂, and in an earlier test by 38 in VN."}, "notes": ["The spectrum is that of independent particles, without local fields or spin–orbit coupling. The free electrons' damping isn't calculated, but taken as 0.1 eV. The transitions between bands are smeared by 0.1 eV, and their lifetimes, which would smooth peaks and dips, are left out.", "A reflectance is a flat surface's at normal incidence, and the colour is that of its mirror reflection in daylight. They and ε are means over polarisations. The film is free-standing and has that mean ε, and the sunlight is AM1.5G. The sphere is far smaller than the wavelength, and a value for a range is a mean over photon energy. The dip is the lowest clear local minimum from 390 to 750 nm, and its place is only rough.", "r²SCAN puts the filled d bands of Au too high, so any transitions from them begin too low, in a true metal by some tenths of an eV.", "The lowest plasmon is taken as the first energy at which ε₁ rises through zero with an ε₂ under 2, or under 5 if that zero is sharp. The strongest peak of energy loss can lie far higher. Over 8 eV ε₁ often grazes zero, so the plasmon can be many eV wide, and another zero could have counted. Its energy hasn't been tested against measurement."], "structure": {"cell": {"a": 4.689, "c": 29.827}, "sites": [["Ba", "3a", 0, 0, 0], ["Ag", "3b", 0, 0, 0.5], ["Au", "6c", 0, 0, 0.1405], ["Au", "6c", 0, 0, 0.4031], ["Sn", "6c", 0, 0, 0.2389]], "relaxed_in": "r²SCAN", "starting_structure": "a calculated one from the Alexandria database"}, "values": {"unscreened_plasma_energy_of_free_electrons_eV": 4.26, "least_unscreened_plasma_energy_over_polarisations_eV": 1.29, "polarisation_of_plasmon_and_onset": "across c", "lowest_plasmon_eV": 10.66, "interband_onset_eV": null, "reflectance_percent": {"450 nm": 58, "550 nm": 62, "633 nm": 68, "650 nm": 69}, "permittivity_at_633_nm": {"ε1": -7.3, "ε2": 18}, "dip_in_reflectance": {"wavelength_nm": 410, "reflectance_percent": 54}, "interband_ε2": {"0.5 eV": 35, "0.75 eV": 49, "1 eV": 59, "1.25 eV": 38, "1.5 eV": 25, "2 eV": 18, "3 eV": 11, "5 eV": 4.5}, "plasmonic_quality_−ε1/ε2_at_633_nm": 0.4, "colour_CIELAB": {"L*": 83, "a*": 2, "b*": 5, "C*": 5}, "sunlight_absorbed_by_an_opaque_piece_percent": 34, "daylight_through_a_10_nm_film_percent": 25, "width_of_hyperbolic_range_eV": 0.11, "absorption_of_a_small_sphere_in_water_um2_per_um3": {"400 to 700 nm": 18, "700 to 1350 nm": 2.7}, "mean_interband_ε2_from_800_to_2500_nm": 43}, "ground_state": {"method": "r²SCAN", "program": "dft", "energy_above_hull_meV_per_atom": 86, "magnetic_order": "none"}, "notes_on_the_results": {"notes": ["The free electrons' plasma energy is 4.26 eV (5.1 across c and 1.3 along c). The plasmon is given for light polarised across c, where the crystal conducts best. With the transitions between bands, the lowest plasmon lies at 10.66 eV, where that polarisation's ε₁ rises through zero and ε₂, with the free electrons' part, is 1.3.", "Up to 8 eV, the mean ε₂ of the transitions between bands has a local peak of 59 at 1.0 eV. For light polarised across c, the ε₂ of the transitions between bands is already over 1 at 0.3 eV, the lowest energy that is looked at, so no onset is given. A clear window, in which it stays under 1 just above the plasmon, is looked for only where the plasmon lies under 5 eV.", "At 633 nm, by axis, ε is −15 + 13i across c and 7.2 + 29i along c. Depending on the polarisation, it reflects 73% across c and 56% along c, a contrast of 17 points.", "The absorption of a small sphere of it in water has no strong, clear peak between 0.5 and 5 eV, but rises to 97 μm² per μm³ by 5 eV. The sphere's plasmon needs ε₁ near −3.5 and a small ε₂.", "From 0.31 eV to 0.42 eV the crystal is hyperbolic: ε₁ is negative for one polarisation and positive for another, and in both larger in size than ε₂. The loss matters least at 0.33 eV, where ε is −160 + 119i across c and 16 + 12i along c. Its lower end is set by the positive ε₁, and just beyond it ε is 14 + 14i along c. Its upper end is set by the negative ε₁, and just beyond it ε is −78 + 80i across c."]}, "run_times": {"this_property": ["r²SCAN single point with independent-particle optics (8 atoms, 392 k-points, 127 bands, k·p interpolation between the k-points): 85 s on 4 vCPUs (AMD EPYC)."]}}